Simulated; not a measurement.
{"formula": "Al2AmTe4", "space_group": "P4/nbm", "property": "magnetic ground state among collinear orders", "method": {"name": "r²SCAN+rVV10", "program": "dft", "known_error": "On compounds of Ce, Yb and the actinides in our tests, it told rightly whether a magnet has a net moment or is an antiferromagnet in 29 of 41, and gave moments to 30 of 43 that have no magnetic order."}, "notes": ["The moments are spins alone, and a site's is that within a sphere whose radius is about 0.4 of its atom's shortest bond.", "The values with spin–orbit coupling rest on a further run, with no atom moved and the spins started along c. All the others leave it out.", "Nearly all the compounds of Am from which the hull is built are copies of like elements' compounds, so a missing competing phase is likelier than usual.", "A partly filled 5f shell has several states in r²SCAN, and a calculation can end in one that is up to 0.1 eV per atom above the lowest, with another gap and another ranking of the magnetic orders. In our tests against measurement, r²SCAN bound trivalent americium too weakly, by about 0.8 eV for each Am atom, and tetravalent by 0.4. So it can make americium divalent where it really isn't.", "The moments on americium are the spins alone, without the orbital moment. In trivalent americium, the usual kind, the orbital moment cancels the spin, so americium may really have no moment.", "With spin–orbit coupling a gap in r²SCAN+rVV10 is usually too narrow, so it needn't be nearer the real one than the gap without."], "caution": "Some of these results are doubtful; see the notes after them.", "values": {"magnetic_order": "ferromagnetic", "kind_of_order_is_decided_in_this_method": false, "net_moment_μB_per_formula_unit": 7.0, "magnetisation_T": 0.37, "site_moments_μB": {"Am": 6.78}, "with_spin_orbit": {"sizes_of_spin_moments_μB": {"Am": 6.59}, "net_spin_moment_μB_per_formula_unit": 6.86}, "without_it_on_the_same_k_points": {"sizes_of_spin_moments_μB": {"Am": 6.78}, "net_spin_moment_μB_per_formula_unit": 7.0}, "list_of_orders": [{"order": "parallel spins", "energy_meV_per_magnetic_atom": 0}, {"order": "spins opposed in none of the Am–Am pairs at 5.75 Å and all at 6.72 Å", "energy_meV_per_magnetic_atom": 0.7}, {"order": "spins opposed in half of the Am–Am pairs at 5.75 Å and all at 6.72 Å", "energy_meV_per_magnetic_atom": 1.5}, {"order": "spins opposed in half of the Am–Am pairs at 5.75 Å and none at 6.72 Å", "energy_meV_per_magnetic_atom": 2.1}, {"order": "spins opposed in all of the Am–Am pairs at 5.75 Å and all at 6.72 Å", "energy_meV_per_magnetic_atom": 2.2}]}, "structure": {"origin_choice": 2, "cell": {"a": 8.125, "c": 6.72}, "sites": [["Al", "2c", 0.75, 0.25, 0], ["Al", "2d", 0.75, 0.25, 0.5], ["Am", "2a", 0.25, 0.25, 0], ["Te", "8m", 0.0735, 0.9265, 0.2486]], "relaxed_in": "r²SCAN+rVV10", "starting_structure": "a guess, made by putting other elements into another crystal's structure, with its cell estimated from like compounds, by learned potentials and a fit to DFT's volumes"}, "ground_state": {"method": "r²SCAN+rVV10", "program": "dft", "energy_above_hull_meV_per_atom": 0}, "notes_on_the_results": {"notes": ["By their coarse meshes of k-points, the list's energies can be several meV off.", "The magnetic order is undecided, since the lowest states are too close to rank with confidence. One of them has opposed spins and no net moment, and the values are for another.", "This is the lowest state found from six collinear starts. The list's distances and energies, per Am, are from rougher runs with fewer k-points, on the structure relaxed from parallel spins. With the full k-points, and relaxed only where that promised a gain, the best other state lies 0.7 meV per Am higher. The gap depends on the order: in r²SCAN+rVV10 and on the same k-points, another state, with opposed spins and no net moment, has a gap that is 0.16 eV wider. The list leaves out further states, from +2.2 up.", "In r²SCAN+rVV10, a gap as narrow as this crystal's is often half the real one, or less."]}}